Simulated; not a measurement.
{"formula": "BaCaSn", "space_group": "P6_3mc", "property": "Bader charges", "method": {"name": "r²SCAN, with Bader's analysis of the density", "program": "our DFT code", "known_error": "In our tests on over 100 crystals, our DFT code's and VASP's mean charges of an element differed by 0.01 e in the median, and by about 0.3 e at most, in perchlorates, where our DFT code's match a calculation with all the electrons."}, "notes": ["A Bader charge is not an oxidation state: in a salt it's usually smaller, and in an alloy it also counts how the atoms share the space.", "Our own script averages the atoms' charges, and gives any maximum of the density on a bond between two like atoms of a non-metal or metalloid to those atoms.", "The values leave out spin–orbit coupling."], "caution": "The crystal's structure or ground state is in some doubt; see the notes after the results.", "values": {"mean_charges_e": {"Ba": 1.12, "Ca": 1.29, "Sn": -2.41}, "mean_basin_volumes_Å3": {"Ba": 32.3, "Ca": 18.1, "Sn": 62.4}}, "structure": {"cell": {"a": 5.523, "c": 8.543}, "sites": [["Ba", "2a", 0, 0, 0], ["Ca", "2b", "1/3", "2/3", 0.2271], ["Sn", "2b", "1/3", "2/3", 0.7838]], "relaxed_in": "r²SCAN", "starting_structure": "a calculated one from the Open Quantum Materials Database"}, "ground_state": {"method": "r²SCAN", "program": "our DFT code", "energy_above_hull_meV_per_atom": 93, "magnetic_order": "none"}, "notes_on_the_results": {"notes": ["The remaining notes are on the crystal's structure and ground state.", "The crystal lies 93 meV per atom above another structure of this formula, one from the Materials Project in space group Pnma.", "In r²SCAN, a gap as narrow as this crystal's is often half the real one, or less."]}, "run_times": {"this_property": ["Our DFT code, r²SCAN single point with Bader charges (6 atoms, 245 k-points): 15 s on 4 vCPUs (Intel Xeon)."]}}